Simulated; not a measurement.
{"formula": "MgNiIn4", "space_group": "I4/mcm", "property": "optical response and colour of a metal", "method": {"name": "r²SCAN", "program": "dft", "known_error": "In our tests on 21 metals, its reflectance near 633 nm missed the measured one by 4 percentage points in the median, but by 19 to 28 in copper, TiN and AuAl₂, and in an earlier test by 38 in VN."}, "notes": ["The spectrum is that of independent particles, without local fields or spin–orbit coupling. The free electrons' damping isn't calculated, but taken as 0.1 eV. The transitions between bands are smeared by 0.1 eV, and their lifetimes, which would smooth peaks and dips, are left out.", "A reflectance is a flat surface's at normal incidence, and the colour is that of its mirror reflection in daylight. They and ε are means over polarisations. The film is free-standing and has that mean ε, and the sunlight is AM1.5G. The sphere is far smaller than the wavelength, and a value for a range is a mean over photon energy.", "The lowest plasmon is taken as the first energy at which ε₁ rises through zero with an ε₂ under 2, or under 5 if that zero is sharp. The strongest peak of energy loss can lie far higher. Over 8 eV ε₁ often grazes zero, so the plasmon can be many eV wide, and another zero could have counted. Its energy hasn't been tested against measurement."], "caution": "The crystal's structure or ground state is in some doubt; see the notes after the results.", "structure": {"cell": {"a": 6.787, "c": 11.043}, "sites": [["Mg", "4c", 0, 0, 0], ["Ni", "4a", 0, 0, 0.25], ["In", "16l", 0.1591, 0.6591, 0.142]], "relaxed_in": "r²SCAN", "starting_structure": "a calculated one from the Alexandria database"}, "values": {"unscreened_plasma_energy_of_free_electrons_eV": 5.1, "least_unscreened_plasma_energy_over_polarisations_eV": 4.35, "polarisation_of_plasmon_and_onset": "along c", "lowest_plasmon_eV": 12.09, "interband_onset_eV": null, "reflectance_percent": {"450 nm": 73, "550 nm": 71, "633 nm": 70, "650 nm": 70}, "permittivity_at_633_nm": {"ε1": -13, "ε2": 37}, "interband_ε2": {"0.5 eV": 116, "0.75 eV": 61, "1 eV": 37, "1.25 eV": 39, "1.5 eV": 38, "2 eV": 36, "3 eV": 15, "5 eV": 3.4}, "plasmonic_quality_−ε1/ε2_at_633_nm": 0.35, "colour_CIELAB": {"L*": 88, "a*": 0, "b*": -1, "C*": 1}, "sunlight_absorbed_by_an_opaque_piece_percent": 28, "daylight_through_a_10_nm_film_percent": 12, "width_of_hyperbolic_range_eV": 0.0, "absorption_of_a_small_sphere_in_water_um2_per_um3": {"400 to 700 nm": 8.6, "700 to 1350 nm": 3.3}, "mean_interband_ε2_from_800_to_2500_nm": 51}, "ground_state": {"method": "r²SCAN", "program": "dft", "energy_above_hull_meV_per_atom": 34, "magnetic_order": "none"}, "notes_on_the_results": {"notes": ["The free electrons' plasma energy is 5.10 eV (4.3 across c and 6.3 along c). The plasmon is given for light polarised along c, where the crystal conducts best. With the transitions between bands, the lowest plasmon lies at 12.09 eV, where that polarisation's ε₁ rises through zero and ε₂, with the free electrons' part, is 0.30.", "For light polarised along c, the ε₂ of the transitions between bands is already over 1 at 0.3 eV, the lowest energy that is looked at, so no onset is given. A clear window, in which it stays under 1 just above the plasmon, is looked for only where the plasmon lies under 5 eV.", "At 633 nm, depending on the polarisation, it reflects 68% across c and 75% along c, a contrast of 7 points.", "The absorption of a small sphere of it in water has no strong, clear peak between 0.5 and 5 eV, but rises to 98 μm² per μm³ by 5 eV. The sphere's plasmon needs ε₁ near −3.5 and a small ε₂.", "From 1.41 eV to 1.69 eV, ε₁ is negative for one polarisation and positive for another. But to count as hyperbolic it has to be larger in size than ε₂ in both, and no such range is 0.05 eV wide. Within that stretch it comes nearest at 1.56 eV, where ε is 4.6 + 39i across c and −26 + 38i along c.", "The remaining notes are on the crystal's structure and ground state.", "Learned potentials relaxed some other structures of this formula and put them higher, and DFT didn't calculate them, so one may still be lower."]}, "run_times": {"this_property": ["r²SCAN single point with independent-particle optics (12 atoms, 245 k-points, 164 bands, k·p interpolation between the k-points): 2.6 min on 4 vCPUs (AMD EPYC)."]}}